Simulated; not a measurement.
{"formula": "Mo2TcSe4", "space_group": "P-1", "property": "electric field gradients and quadrupole couplings", "method": {"name": "r²SCAN", "program": "dft", "known_error": "In our tests on 74 crystals, 83 quadrupole couplings of various elements lay typically 10% from the measured ones, and within 25% four times in five, though small ones can be far off."}, "notes": ["The gradients are for atoms at rest. Vzz is the tensor's principal value of largest size. A coupling is the size of eQVzz/h, for the isotope's tabulated quadrupole moment Q (Stone, IAEA, INDC(NDS)-0833, 2021). A site's number counts its element's sites in the structure's order."], "caution": "Some of these results are doubtful; see the notes after them.", "structure": {"cell": {"a": 6.703, "b": 6.77, "c": 6.829, "alpha": 93.83, "beta": 91.89, "gamma": 93.55}, "sites": [["Mo", "2i", 0.0521, 0.4141, 0.2361], ["Mo", "2i", 0.0905, 0.7644, 0.4561], ["Tc", "2i", 0.253, 0.4529, 0.5816], ["Se", "2i", 0.1124, 0.2716, 0.869], ["Se", "2i", 0.2311, 0.1279, 0.3704], ["Se", "2i", 0.2782, 0.7891, 0.7792], ["Se", "2i", 0.3829, 0.6193, 0.274]], "relaxed_in": "r²SCAN", "starting_structure": "a guess, made by putting other elements into another crystal's structure, and relaxing or resizing it with learned potentials"}, "values": {"sites": {"Mo1": {"Vzz_1e21_V_per_m2": 3.73, "asymmetry": 0.63, "Vzz_axis": "at 68° to its shortest bond (to Se)", "isotope": "95Mo", "quadrupole_coupling_size_MHz": 1.98, "highest_NQR_line_MHz": 0.557}, "Mo2": {"Vzz_1e21_V_per_m2": 4.66, "asymmetry": 0.52, "Vzz_axis": "at 71° to its shortest bond (to Se)", "isotope": "95Mo", "quadrupole_coupling_size_MHz": 2.48, "highest_NQR_line_MHz": 0.709}, "Tc": {"Vzz_1e21_V_per_m2": 4.52, "asymmetry": 0.66, "isotope": "99Tc", "quadrupole_coupling_size_MHz": 14.1, "highest_NQR_line_MHz": 2.26}, "Se1": {"Vzz_1e21_V_per_m2": 8.45, "asymmetry": 0.24}, "Se2": {"Vzz_1e21_V_per_m2": -7.79, "asymmetry": 0.88}, "Se3": {"Vzz_1e21_V_per_m2": 11.3, "asymmetry": 0.52}, "Se4": {"Vzz_1e21_V_per_m2": -12.7, "asymmetry": 0.27}}}, "ground_state": {"method": "r²SCAN", "program": "dft", "energy_above_hull_meV_per_atom": 0, "magnetic_order": "none"}, "notes_on_the_results": {"notes": ["By Löwdin's projections, Mo1's d orbitals hold 5.18 electrons, and dxy + dx²−y² − (dxz + dyz)/2 − dz² is +0.15, with z along the axis of Vzz; Mo2's d orbitals hold 5.18 electrons, and dxy + dx²−y² − (dxz + dyz)/2 − dz² is +0.14, with z along the axis of Vzz. These counts move charge from anions to cations, so they compare only between sites with like neighbours, and to about 0.03 electron. A positive imbalance makes Vzz more positive, but uneven p orbitals, which aren't counted, often outweigh it.", "At Tc, Se1, Se2, Se3 and Se4, a coarser mesh of k-points may change the gradient by up to a quarter, or by 0.04 × 10²¹ V/m² where it is small.", "Where the asymmetry is near 1, Vzz's sign and axis say little.", "The remaining notes are on the crystal's structure and ground state.", "The ground state's bands, in r²SCAN, touch or overlap only slightly, and that functional can close a real gap."]}, "run_times": {"this_property": ["r²SCAN single point with electric field gradients, 2 runs (14 atoms): 87 s (320 k-points) and 95 s (640 k-points) on 16 vCPUs (Intel Xeon).", "r²SCAN single point (14 atoms, 320 k-points): 62 s on 16 vCPUs (Intel Xeon).", "Together these used 65 vCPU-minutes."]}}